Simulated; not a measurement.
{"formula": "Na6FeH8", "space_group": "Fm-3m", "property": "band gap", "method": {"name": "HSE06, without phonons or spin–orbit coupling, but for the values that name the coupling", "program": "dft", "known_error": "In our tests on eight compounds of Cr, Fe, Co or Ni without moments, HSE06's gap was always wider than the measured one, by 0.5 to 2.3 eV, about as much as it lay above plain r²SCAN's."}, "notes": ["If this gap lies between the filled and the empty d levels of Fe, HSE06 may overstate it, since in pyrite it sets such levels over 1 eV farther apart than GW does (Zhang and Jiang, 2021, Front. Chem. 9, 747972).", "The remaining notes are on the crystal's structure and ground state.", "r²SCAN puts the magnetic metals Cr, Fe and Co too low in energy beside many of their compounds, so this crystal's energy above the hull may be too high."], "values": {"band_gap_eV": 2.6, "gap_type": "direct", "valence_top_at": "X", "conduction_bottom_at": "X", "least_direct_gap_eV": 2.6, "band_gap_with_spin_orbit_eV": 2.58}, "structure": {"cell": {"a": 9.056}, "sites": [["Na", "24d", 0, 0.25, 0.25], ["Fe", "4a", 0, 0, 0], ["H", "8c", 0.25, 0.25, 0.25], ["H", "24e", 0.1846, 0, 0]], "relaxed_in": "r²SCAN", "starting_structure": "a calculated one, made by putting other elements into a structure from the Materials Project or the Crystallography Open Database and relaxing it with the learned potential PET-OMat"}, "ground_state": {"method": "r²SCAN", "program": "dft", "energy_above_hull_meV_per_atom": 49, "band_gap_eV": 0.88, "magnetic_order": "none"}, "notes_on_the_results": {"notes": ["The gap with spin–orbit coupling is HSE06's, less the 0.02 eV that the coupling takes from the gap in r²SCAN on this structure."]}, "run_times": {"this_property": ["HSE06 single point with band energies (15 atoms, 5×5×5 k-mesh, bands at 3 k-points): 11 s on 16 vCPUs (Intel Xeon 6975P-C).", "r²SCAN+SOC single point with band energies (15 atoms, 5×5×5 k-mesh, with a search for the band edges over many further k-points): 5 s on 16 vCPUs (Intel Xeon).", "Together these used 4.3 vCPU-minutes.", "Of these, the runs added for a study of the band edges with spin–orbit coupling (methods run: r²SCAN+SOC) used 80 vCPU-seconds.", "A calculation may also rest on runs that weren't added for it."]}}